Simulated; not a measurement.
{"formula": "NiCu4Sn", "space_group": "Pmmn", "property": "Bader charges", "method": {"name": "r²SCAN, with Bader's analysis of the density", "program": "our DFT code", "known_error": "In our tests on over 100 crystals, our DFT code's and VASP's mean charges of an element differed by 0.01 e in the median, and by about 0.3 e at most, in perchlorates, where our DFT code's match a calculation with all the electrons."}, "notes": ["A Bader charge is not an oxidation state: in a salt it's usually smaller, and in an alloy it also counts how the atoms share the space.", "Our own script averages the atoms' charges, and gives any maximum of the density on a bond between two like atoms of a non-metal or metalloid to those atoms.", "Electrons between the atoms, as in an electride, count as an atom's unless the density has a maximum there.", "The values leave out spin–orbit coupling."], "values": {"mean_charges_e": {"Ni": -0.15, "Cu": -0.05, "Sn": 0.33}, "mean_basin_volumes_Å3": {"Ni": 12.2, "Cu": 12.1, "Sn": 16.6}}, "structure": {"origin_choice": 2, "cell": {"a": 3.795, "b": 7.841, "c": 5.186}, "sites": [["Ni", "2a", 0.25, 0.25, 0.1193], ["Cu", "4e", 0.25, 0.5777, 0.1155], ["Cu", "4e", 0.25, 0.5849, 0.6436], ["Sn", "2a", 0.25, 0.25, 0.6205]], "relaxed_in": "r²SCAN", "starting_structure": "a calculated one from the Alexandria database"}, "ground_state": {"method": "r²SCAN", "program": "our DFT code", "energy_above_hull_meV_per_atom": 107, "magnetic_order": "none"}, "run_times": {"this_property": ["Our DFT code, r²SCAN single point with Bader charges (12 atoms, 600 k-points): 32 s on 16 vCPUs (Intel Xeon)."]}}